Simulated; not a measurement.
{"property": "adsorption energy", "adsorbate": "RuCp2", "adsorbate_name": "bis(cyclopentadienyl)ruthenium", "adsorbate_formula": "C10H10Ru", "surface": "TiN(111), with a full layer of F in the places of the next N", "series": ["Adsorption of RuCp2 on TiN(111), changing how the surface is ended"], "definition": "The energy of the slab with one adsorbate, less those of the relaxed clean slab and the free adsorbate, so that a negative one means binding. It has no zero-point, thermal or spin–orbit term.", "method": "Plane-wave PAW DFT, with a dipole correction and Gaussian smearing of 0.2 eV, extrapolated to none. r²SCAN+rVV10 relaxed the slabs at a cutoff of 570 eV with a shifted 2×2 mesh, and their energies are single points with a shifted 3×3 mesh. rev-vdW-DF2 and vdW-DF2 each relaxed the lowest structure and its references again, with no search of its own (so a looser form may be lower in it) and with the slab scaled to its own lattice, at 510 eV (570 for vdW-DF2). The free adsorbate is in a box, at Γ with 0.01 eV of smearing, relaxed from a conformer that the learned potential OrbMol chose. The DFT code's cutoffs are the middle of a smooth edge, and its single points have its search for lower electronic states. The slab's runs have no spin, and that with the adsorbate was tested for a magnetic state.", "slab": "The slab was cut from the bulk crystal, with 7 atomic layers, of which 4 are Ti. The lowest 3 are held at the bulk's places. A held layer of O covers its back. Its cell has 48 Ti, 36 N, 12 F and 12 O, and one adsorbate on one side, which is 1.08 per nm².", "search": "The learned potential PET-MAD with D3 and another learned potential proposed poses from 240 starts and 48 further moves. DFT took a few steps in 14 trials, and went on to relax 4. The search was for the whole molecule, and didn't look for its reactions, whose products may lie much lower. A further search with PET-MAD, from 80 more starts, let the molecule's ligands slip on its metal, and DFT's trials include its best whole poses. Starts were put in contact, so a barrier may lie between the gas and a structure here.", "known_errors": "This sort of face wasn't checked against measurements. On others r²SCAN+rVV10 mostly bound small adsorbates too strongly, with mean errors of 23% for atoms, radicals and CO on bare metals, 31% for other molecules there and 41% on bare conducting compounds. Against the RPA on its own structures, on Cu, Ru, Mo and TiN, r²SCAN+rVV10 bound molecules more strongly by 0.42 eV on average (44%, in 38 cases), and atoms and radicals by 0.45 eV (12%, in 17). rev-vdW-DF2 did so by 21% and 13%. In 70 random cases, two searches that were at least as thorough as this one differed by over 0.05 eV in five (by up to 1.2 eV, or about 50%), and in a sixth only one of them found a minimum with the molecule whole. So a lower structure is missed in a few per cent or more. In 25 cases, 1.3 to 2 times the area moved the energy by 0.02 eV on average (1%), and 0.19 at most. On ten metallic faces two more held layers moved CO's and O's energies by 0.06 eV on average (2%), and by 0.13 at most.", "notes": ["The full, ordered layer is an idealised ending."], "adsorption_energy_eV": {"r²SCAN+rVV10": -0.47, "rev-vdW-DF2": -0.37, "vdW-DF2": -0.45}, "agreement": "The 3 functionals agree on the sign. They span 0.10 eV, or 21% of r²SCAN+rVV10's value.", "in_r²SCAN+rVV10": {"geometry": {"about": "A bond here is a distance within 0.4 Å of the sum of two covalent radii, or 0.3 Å with H.", "binding": "No atom of it is within bonding distance of the surface, and it has no ordinary hydrogen bond.", "pair_that_comes_nearest_to_a_bond_ang": {"adsorbate H to surface Ti": 3.39}, "height_of_its_lowest_C_over_the_outermost_F_ang": 2.93, "largest_move_in_the_slab_but_for_H_ang": {"Ti": 0.14}, "shortest_distance_to_its_periodic_images_ang": 5.39}, "parts_of_the_energy_eV": {"straining_the_slab": 0.0, "straining_the_adsorbate": 0.0, "between_its_periodic_images_without_the_slab": -0.02, "joining_the_two_in_those_shapes": -0.45}, "rVV10's_term_within_the_whole_eV": -0.42, "bader_charges_e": {"net_on_the_adsorbate's_atoms": 0.02}, "dipole_of_the_free_adsorbate_debye": 0.0, "work_function_clean_and_covered_eV": [4.33, 4.28], "d_band_centre_of_the_clean_site_from_the_fermi_level_eV": {"Ti": 0.68}, "structure": {"about": "In Å, from the slab's nearest atom, with z along the outward normal.", "cell_ang": [[10.347, 0.0, 0.0], [-5.174, 8.961, 0.0], [0.0, 0.0, 30.0]], "adsorbate": ["Ru -2.60 -1.49 3.91", "C -4.15 -0.57 5.13", "C -4.74 -1.58 4.31", "C -4.53 -1.21 2.94", "C -3.82 0.03 2.92", "C -3.58 0.42 4.28", "H -4.14 -0.56 6.21", "H -5.25 -2.47 4.65", "H -4.87 -1.77 2.08", "H -3.51 0.58 2.05", "H -3.07 1.32 4.59", "C -1.38 -3.02 2.94", "C -1.60 -3.38 4.30", "C -1.03 -2.37 5.13", "C -0.45 -1.38 4.28", "C -0.67 -1.78 2.92", "H -1.69 -3.59 2.08", "H -2.10 -4.27 4.65", "H -1.02 -2.36 6.21", "H 0.06 -0.48 4.60", "H -0.35 -1.23 2.05"], "nearest_atoms_of_the_slab": ["F 0.00 0.00 0.00", "F -2.55 -4.51 0.00", "F -2.55 1.47 0.00", "F -5.18 -2.99 0.00", "F -5.15 -0.01 -0.08", "F 0.02 -3.00 -0.08", "F -2.56 -1.49 0.04", "Ti -1.77 -2.97 -1.25", "Ti -4.24 -1.55 -1.25", "Ti -4.27 1.53 -1.26", "F -7.72 -1.52 0.00", "Ti 0.91 -1.46 -1.26", "F -5.18 2.98 0.00", "Ti -1.72 -0.04 -1.26"]}}, "as_the_other_functionals_relaxed_it": {"rev-vdW-DF2": {"lattice_longer_by_percent": 0.1, "distance_from_its_H_to_F_ang": 2.47}, "vdW-DF2": {"lattice_longer_by_percent": 2.5, "distance_from_its_H_to_Ti_ang": 3.54}}, "orbital_levels_from_the_vacuum_eV": {"about": "An empty level within 1.2 eV of the vacuum is left out.", "r²SCAN+rVV10": {"free_adsorbate": {"highest_filled": -4.82}}}, "runs_below": "They are those on the slab with its adsorbate, and any that ran out of memory. The references' had like inputs, and are left out with their warnings. The first steps were stopped after six on purpose, which the DFT code can call a failure.", "run_times": ["relaxations with a learned potential, and not DFT (129 atoms): 22 s on one shared H100.", "search for poses with the learned potential PET-MAD-S 1.6.0 and D3, 2 runs (129 atoms): 903 to 910 s each on 16 vCPUs (Intel Xeon).", "r²SCAN+rVV10 first steps from several poses in the DFT code, 4 runs (129 atoms): 782 to 1,582 s each on 8 vCPUs (AMD EPYC, Intel Xeon).", "r²SCAN+rVV10 relaxation, 6 runs (129 atoms): 114 to 322 s each on 8 vCPUs (Intel Xeon).", "r²SCAN+rVV10 single point (129 atoms): 1,019 s on 16 vCPUs (AMD EPYC).", "r²SCAN+rVV10 single point, 3 runs (129 atoms): 744 to 827 s each on 8 vCPUs (Intel Xeon).", "run in the DFT code that needed more memory: 920 s on 8 vCPUs (AMD EPYC).", "rev-vdW-DF2 relaxation (129 atoms): 481 s on 8 vCPUs (Intel Xeon).", "rev-vdW-DF2 single point (129 atoms): 163 s on 8 vCPUs (Intel Xeon).", "vdW-DF2 relaxation (129 atoms): 776 s on 8 vCPUs (Intel Xeon).", "vdW-DF2 single point (129 atoms): 78 s on 16 vCPUs (AMD EPYC)."]}